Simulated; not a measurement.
{"film": "amorphous In–Ga–Zn oxide (In:Ga:Zn = 2:1:2)", "defect": "a doubly ionised oxygen vacancy", "series": "Oxygen vacancies in whole cells of amorphous In–Ga–Zn oxides, from film to film", "method": "Plane-wave PAW DFT in our DFT code, at the one k-point (¼, ¼, ¼) and at the film's own fixed lattice. r²SCAN found the structures, with the middle of a smooth cutoff at 330 eV in the searches and then at 540 eV. HSE06, DD-PBE0 and HISS are single points at those structures, at 510 eV. DD-PBE0 has 1/ε∞ = 0.265 of exact exchange, by the film's calculated ε∞, and HISS is a double range-separated hybrid. An even number of electrons was relaxed without spin, and then tested for a lower magnetic state in r²SCAN, but not in the hybrids. \"HSE06, relaxed\" has each structure converged again in HSE06. The search alone was at the k-point (½, ½, ½). A site is named by the metals about its O in the perfect film. A vacancy's site is the O's place that is left over when all O are matched to those by the least movement. The vacancy was relaxed at every O, and again with each near O halfway into it. Further starts came from a learned potential, which relaxed nine hard shakes at every O, and annealed the 16 lowest sites for 16 ps at up to 900 K. The neutral vacancy was relaxed at every O and about the lowest ionised forms, with metals drawn together, but had no anneal of its own, which may raise the level. A neutral form counts only if it keeps its electrons, though one that gives them to the conduction band may lie lower. A minimum or a hop wasn't kept if its atoms that move over 0.5 Å (16 or more, for a neutral form) form a chain across the cell, and so join their own images. A glass can relax for good when it's disturbed. So at low or limiting minima the defect was undone and the film relaxed, and any gain of over 0.05 eV was added back there, and at each minimum that is nearer to that film than to the first. That test can miss a gain, so a low site may still owe some of its depth to one. It can also find a gain that a form hadn't taken, which puts that form too high. A vacancy's O was put back in its own place and in other holes, 24 of them for the lowest sites. A minimum's chain across the cell was counted from the first film. But once the search had ended, up to two refused minima of charge +2 were tested further, if they lay over 0.05 eV under the lowest and had no chain as counted from a film that had relaxed for good. Each was kept if it stayed that low after more tests for a gain, and also after allowing for its change against plain vacancies in a cell four times as large. A gain that those tests found was also added back at any kept minimum that is nearer to its film than to every earlier one. The table's energies are r²SCAN single points at 540 eV on the search's structures. An O's lowest minimum may also be one that the search for hops came upon, and the low sites were searched hardest. The cell's lowest were relaxed again at 540 eV. A linear fit of ours, of the hybrids' energies to interatomic distances, then picked any further minima of charge +2 that a hybrid might put under the lowest, and up to three of those were converged too. One was passed over if it lay in another relaxed film, or if its own or a neighbour's undoing showed a gain in r²SCAN, or by that fit one of over half its depth in a hybrid. No value is the fit's. A formation energy has the Fermi level at the same method's conduction edge, with the atoms at rest, counts O from ½O₂ and H from ½H₂, and has Kumagai and Oba's correction for a charge's images, as the mean over the cell's converged structures at that charge. The level is the Fermi level at which the lowest forms that were found at the two charges tie, wherever they lie in the cell. It's counted from that edge, so one in the gap is negative. Lengths, charges and harmonic wavenumbers are r²SCAN's. In, Ga and Zn count as bonded to O within 2.65, 2.35 and 2.5 Å, and to H within 2.45, 2.2 and 2.25. A bond to O is broken or made if it passes that by 0.15 Å on both sides.", "film's_making": "The film is modelled by 7 cubic, periodic and stoichiometric cells of 161 atoms, with no surface and no hydrogen of their own. A learned potential cooled each from a melt, at 10 K/ps from 1,900 to 700 K, at no pressure. 1 more of this film's cells was dropped for beginning to crystallise. r²SCAN relaxed the cells to zero pressure, though a cube keeps a shear stress of about 1 GPa, and aged them: it put a vacancy (neutral, and +2) or a proton at each O, or a hydride beside each metal atom, relaxed, undid that and relaxed again, and kept any form that was over 0.04 eV lower with no O–O or metal–metal bond. A wider search can still find lower ones. A sputtered or ALD film isn't made so, and its structure may differ.", "known_errors": "In six cells of different compositions, r²SCAN's search for the ionised vacancy went on with more starts at every O, about 65% more hops and a longer anneal at 1,000 K, which lowered the lowest site in two, by 0.05 and 0.15 eV (2 and 10% of the long-range barrier). None of those cells was of lowered density. A minimum that is nearer to several relaxed films than to the first takes the greatest of their gains, which may be too much. At the search's own sites every method takes r²SCAN's gain, which the lowest has in about a third of the cells. Some of a site's depth in a hybrid may be a gain of the film's that r²SCAN lacks. The remaining tests were of defects at single sites in such films. Forms in five compositions were relaxed again in cells eight times as large, in r²SCAN at the lower cutoff and with no new search. Some bare vacancies then gave their electrons to the band, and fell by 0.4 to 1.5 eV (30% of r²SCAN's gap or more), so the small cell can hold forms that a film wouldn't. They were all three neutral ones whose filled level lay within 0.3 eV of the conduction edge, three of 13 from there to 0.7, and seven of nine at +1 within 0.6, but none of 13 deeper forms. With electrons kept at the defect, 39 levels moved by 0.05 eV (root mean square; 4% of that gap), and 81 formation energies by 0.06, but 20 others, in which more than five atoms move over 0.5 Å, by 0.18 (15%). At the same structures, 16 r²SCAN levels differed in VASP by 0.04 eV, and 40 formation energies by 0.07 (root mean squares; 3 and 5% of the gap). From each method's conduction edge, 29 levels lay on average 0.57 eV higher in r²SCAN than in the RPA with G₀W₀'s edge, and 0.40 higher in HSE06 (19 and 14% of G₀W₀'s gap). DD-PBE0's and HISS's differed from the RPA's by 2 and 5% of it (root mean squares), though their gaps are 17% wider.", "lab_check": "We found no measured thermodynamic level or formation energy of this defect in an amorphous film, so those and their trends with composition are unchecked. In crystalline ZnO, each method makes the vacancy deep, with no stable +1 charge, as is observed. Its filled level's depth there was 32% (1.0 eV) less than its absorption peak's energy in HSE06, which misses our bar of 0.8 eV, and 9 to 11% less in DD-PBE0 and HISS. With no bar set, 53 neutral vacancies' filled levels in amorphous InGaZnO₄ were compared with the mean optical depths of states in two sorts of transistor, which were put down to vacancies only by comparison with DFT. On average HSE06's were 17 and 31% too shallow, DD-PBE0's 36 and 13% too deep, and HISS's within 15%. HSE06's gap of amorphous InGaZnO₄ is 21% under measured ones, and DD-PBE0's and HISS's are 8 to 9% over.", "cell": {"name": "cell 4", "atoms": "In28 Ga14 Zn28 O91", "side_Å": 12.72, "film's_density_g/cm³": 6.03, "defects_per_cm³": "5e+20"}, "table_in_r²SCAN": {"columns": "the O that was taken out and its metals; after a plain relaxation, the O whose place is vacant, the furthest move of an atom in Å and the energy; and the energy of the lowest minimum that was found with the first O's place vacant. Energies are in eV, over the table's lowest.", "rows": ["70 InZn2 70 1.3 1.34 1.28", "71 InZn2 153 1.5 0.28 0.19", "72 In2GaZn 72 0.8 1.35 1.30", "73 In3 73 0.9 1.52 0.99", "74 In2Ga 74 0.7 2.36 2.36", "75 In2Zn 75 1.2 0.89 0.88", "76 In2GaZn 76 0.9 0.81 0.81", "77 In3Zn 153 3.1 0.28 none", "78 InZn3 78 1.1 0.91 0.45", "79 InZn3 79 1.0 1.80 1.80", "80 InGaZn2 80 1.2 3.22 3.10", "81 In2GaZn 115 1.6 0.72 0.99", "82 InGaZn2 82 1.0 1.60 1.05", "83 GaZn2 83 1.6 2.38 1.25", "84 In2Zn2 84 1.6 2.69 2.69", "85 InZn3 85 0.8 1.24 1.16", "86 In2Zn2 86 0.7 1.97 1.50", "87 InGa2 87 1.0 1.90 1.76", "88 InZn2 88 0.6 2.47 2.30", "89 InGa2Zn 89 1.0 3.31 3.26", "90 InZn2 90 1.0 1.95 1.94", "91 In3 91 1.4 1.79 1.79", "92 In2GaZn 128 1.8 0.43 1.43", "93 InZn2 93 0.7 1.35 0.98", "94 In3 94 0.8 1.72 1.72", "95 InGaZn2 95 0.8 2.95 2.77", "96 In3Ga 96 1.0 1.80 1.42", "97 In2GaZn 97 0.7 1.23 1.23", "98 In3Zn 98 1.0 2.41 1.41", "99 In2Zn2 99 0.7 2.19 2.19", "100 In3Zn 115 2.8 0.73 0.63", "101 In3Zn 101 0.8 1.55 1.55", "102 In2Ga2 157 1.5 1.21 1.87", "103 InGaZn 103 0.7 2.66 2.58", "104 In2Zn 104 1.3 1.21 1.10", "105 In4 105 0.8 3.02 2.63", "106 In2Ga2 106 0.6 0.81 0.70", "107 InGaZn2 107 1.1 1.73 1.73", "108 In2Ga 108 1.1 1.99 1.73", "109 In2GaZn 109 0.3 2.77 2.75", "110 InZn3 110 1.4 1.05 1.05", "111 In2Zn2 111 0.8 1.97 1.97", "112 InGaZn2 112 0.8 1.17 1.17", "113 GaZn2 113 0.8 2.31 1.62", "114 In2Zn 114 1.0 2.15 2.15", "115 In2Zn 115 0.8 0.91 0.06", "116 InGaZn 116 1.4 2.20 2.20", "117 In2Zn2 117 1.0 1.25 1.15", "118 InGaZn2 118 1.3 2.66 2.66", "119 In2Zn2 119 1.5 1.34 1.29", "120 In2GaZn 120 1.4 2.77 1.81", "121 Ga2Zn 121 0.9 1.97 0.40", "122 In3 122 1.0 1.09 1.09", "123 In2GaZn 106 2.5 0.82 none", "125 In2Ga 125 0.8 1.47 1.46", "126 In3Zn 126 1.5 1.56 1.56", "127 InGaZn2 127 1.0 1.07 0.98", "128 InZn3 128 1.1 0.48 0.00", "129 In2Zn2 129 0.7 2.28 1.60", "130 InGaZn3 130 0.8 1.11 1.05", "131 InGaZn2 131 1.0 1.51 1.51", "132 InGaZn 132 1.2 1.35 1.22", "133 In3Zn 133 0.6 1.47 1.17", "134 In2GaZn 134 1.4 0.57 0.41", "135 InZn2 135 0.6 2.42 2.32", "136 In3Zn 136 0.8 2.30 1.62", "137 In2GaZn 137 1.6 1.77 1.77", "138 In2Ga 138 0.7 3.21 2.90", "139 InGaZn2 97 2.5 1.23 2.06", "140 In2GaZn 140 0.6 2.54 2.48", "141 In2Ga 141 0.9 2.41 2.39", "142 InGa2Zn 142 1.0 2.78 2.41", "143 GaZn3 143 0.8 2.26 1.90", "144 In2GaZn 144 1.2 1.54 1.54", "145 In3Ga 145 1.0 1.85 1.23", "146 InGaZn 146 0.7 2.81 2.68", "147 InGaZn2 147 0.6 2.00 1.87", "148 In2Zn2 148 0.8 1.55 1.40", "149 Ga2Zn2 149 0.9 3.00 1.83", "150 Zn3 150 0.8 2.51 1.85", "151 InGaZn2 155 2.4 1.53 none", "152 In3Zn 152 1.1 1.18 0.93", "153 InGaZn2 153 1.4 0.29 0.26", "154 In3Zn 154 0.8 1.99 1.65", "155 InGaZn 155 2.5 1.45 1.45", "156 In3Zn 156 0.8 0.80 0.79", "157 InGa2 134 1.5 0.57 1.08", "158 In2GaZn 158 0.8 2.29 2.17", "159 In2Ga 136 1.7 1.62 2.26", "160 InGaZn 160 1.3 2.15 1.48"], "after_a_plain_relaxation": {"mean_eV": 1.72, "standard_deviation_eV": 0.75, "mean_by_metals_eV": {"InZn3": "1.09 at 5 sites", "In2Zn": "1.29 at 4 sites", "In3Zn": "1.43 at 10 sites", "In2GaZn": "1.51 at 13 sites", "In3": "1.53 at 4 sites", "InZn2": "1.64 at 6 sites", "InGaZn2": "1.75 at 12 sites", "In2Zn2": "1.90 at 8 sites", "InGaZn": "2.10 at 6 sites", "In2Ga": "2.18 at 6 sites"}}}, "O_whose_plain_relaxation_failed_or_spanned_the_cell": {"Ga2Zn": 1}, "cell's_gap_eV": {"r²SCAN": 1.25, "HSE06": 2.37, "DD-PBE0": 3.21, "HISS": 3.31, "HSE06, relaxed": 2.43}, "lowest_at_charge_+2": [{"site": "O 128 (InZn3)", "its_metals_in_the_perfect_film_(and_how_many_O_each_has)": "Zn at 1.96 Å (5 O), Zn at 1.97 Å (4 O), In at 2.21 Å (6 O), Zn at 2.21 Å (6 O)", "film's_change": {"furthest_move": "Zn by 1.86 Å", "move_over_0.5_Å": "7 Zn, 13 O and 3 In", "bonds_broken": "6 In–O, 1 Ga–O and 9 Zn–O", "bonds_made": "3 In–O and 10 Zn–O"}, "atoms_within_3.5_Å_xyz": "O -1.06 0.52 -1.32; Zn 0.89 1.32 -1.10; O 0.58 -1.40 1.45; Zn 1.60 -1.51 -0.24; O 1.39 1.55 0.81; Zn 1.16 0.23 2.23; In -2.61 0.40 0.19; O 0.31 -2.13 -1.79; O 2.24 -0.24 -1.76; Ga -1.02 -0.97 -2.49; O -2.85 -1.66 0.33; In -0.03 2.91 1.72; O -0.26 3.38 -0.40; Zn -1.60 2.61 -1.55", "formation_energy_eV": {"r²SCAN": 1.53, "HSE06": 1.67, "DD-PBE0": 2.41, "HISS": 2.6, "HSE06, relaxed": 1.78}, "notes": ["Here or in a minimum beside it the film itself has relaxed for good, for which 0.60 eV, from the search, was added to every method's energy."]}, {"site": "O 115 (In2Zn)", "its_metals_in_the_perfect_film_(and_how_many_O_each_has)": "Zn at 1.96 Å (4 O), In at 2.08 Å (5 O), In at 2.11 Å (5 O)", "film's_change": {"furthest_move": "Zn by 2.31 Å", "move_over_0.5_Å": "3 Zn, 5 O and 1 In", "bonds_broken": "1 In–O and 4 Zn–O", "bonds_made": "2 In–O and 4 Zn–O"}, "atoms_within_3.5_Å_xyz": "O -0.32 -1.06 -1.70; In 1.68 -0.12 -1.46; In -1.51 -1.76 0.42; O 1.58 -1.97 0.72; O -2.61 -0.15 -0.25; O 2.62 1.03 0.03; O 0.34 2.84 0.66; In -2.03 0.19 -2.26; O -1.47 2.11 -1.75; In 0.17 2.00 2.59; O -1.71 1.07 2.60; O 1.41 1.98 -2.31; Zn -2.95 1.14 1.18; O -0.95 -2.38 2.35", "formation_energy_eV": {"r²SCAN": 1.6, "HSE06": 1.91, "DD-PBE0": 2.68, "HISS": 3.13, "HSE06, relaxed": 2.02}}, {"site": "O 128 (InZn3)", "its_metals_in_the_perfect_film_(and_how_many_O_each_has)": "Zn at 1.96 Å (5 O), Zn at 1.97 Å (4 O), In at 2.21 Å (6 O), Zn at 2.21 Å (6 O)", "film's_change": {"furthest_move": "O by 1.31 Å", "move_over_0.5_Å": "13 O, 5 Zn and 1 In", "bonds_broken": "7 In–O, 1 Ga–O and 6 Zn–O", "bonds_made": "3 In–O and 8 Zn–O"}, "atoms_within_3.5_Å_xyz": "O -1.05 0.49 -1.29; Zn 0.90 1.23 -1.10; O 0.52 -1.42 1.42; O 1.32 1.56 0.80; Zn 1.50 -1.60 -0.28; Zn 1.09 0.22 2.21; In -2.62 0.36 0.22; O 2.22 -0.28 -1.77; Ga -1.01 -0.96 -2.49; O 0.30 -2.17 -1.87; O -2.85 -1.69 0.37; In -0.08 2.93 1.73; Zn -1.59 2.60 -1.51", "formation_energy_eV": {"r²SCAN": 1.61, "HSE06": 1.71, "DD-PBE0": 2.45, "HISS": 2.64, "HSE06, relaxed": 1.81}, "notes": ["Here or in a minimum beside it the film itself has relaxed for good, for which 0.60 eV, from the search, was added to every method's energy."]}], "lowest_at_charge_0,_from_211_starts": [{"site": "O 94 (In3)", "trapped_electrons": {"of_the_highest_filled_level": "In with 4 O has 20% (and gains 0.60 e), In with 4 O has 17% (and gains 0.50 e)", "closest_of_those_metals": "In–In at 2.97 Å, against 3.59 in the perfect film"}, "film's_change": {"furthest_move": "O by 1.16 Å", "move_over_0.5_Å": "3 O and 1 Zn", "bonds_broken": "2 In–O, 1 Ga–O and 1 Zn–O", "bonds_made": "1 In–O and 1 Zn–O"}, "atoms_within_3.5_Å_xyz": "In 1.25 -0.91 -0.79; In -1.56 -0.85 0.17; O 1.89 1.20 -1.05; O 0.87 0.73 2.38; O -2.04 0.74 1.75; In 1.57 2.14 0.90; O 2.50 -1.27 0.95; Zn 1.27 -1.13 2.64; O -0.38 2.86 1.27; Zn 0.68 1.47 -2.73; O -0.13 -0.23 -3.29; Ga -0.72 1.59 2.81; O -2.23 -1.98 1.79; O 0.95 -3.30 -0.61", "formation_energy_eV": {"r²SCAN": 2.5, "HSE06": 2.18, "DD-PBE0": 2.19, "HISS": 2.42, "HSE06, relaxed": 2.21}}, {"site": "O 94 (In3)", "trapped_electrons": {"of_the_highest_filled_level": "In with 4 O has 20% (and gains 0.60 e), In with 4 O has 17% (and gains 0.51 e)", "closest_of_those_metals": "In–In at 3.02 Å, against 3.59 in the perfect film"}, "film's_change": {"furthest_move": "In by 0.33 Å"}, "atoms_within_3.5_Å_xyz": "In 1.21 -0.93 -0.81; In -1.63 -0.78 0.19; O 1.92 1.17 -1.13; In 1.53 2.07 0.76; O 0.94 0.82 2.51; O -2.13 0.84 1.73; O 2.46 -1.27 0.98; O -0.35 2.84 1.22; Zn 1.24 -1.09 2.65; Zn 0.71 1.53 -2.78; Ga -0.76 1.64 2.76; O -0.11 -0.17 -3.30; O -2.16 -1.91 1.83; O 0.94 -3.25 -0.60", "formation_energy_eV": {"r²SCAN": 2.65, "HSE06": 2.4, "DD-PBE0": 2.43, "HISS": 2.77, "HSE06, relaxed": 2.43}}], "level_(+2/0)_from_the_conduction_edge_eV": {"r²SCAN": 0.48, "HSE06": 0.25, "DD-PBE0": -0.11, "HISS": -0.09, "HSE06, relaxed": 0.21}, "methods_agree_on_its_sign": false, "notes": ["The defect was undone at 36 minima of charge +2, and gains of up to 0.60 eV were added back at 38 of all 561."], "run_times": ["rough r²SCAN relaxations of a search, in our DFT code, 88 runs (160 to 161 atoms): 46 to 677 s each on 8 vCPUs (AMD EPYC, Intel Xeon).", "relaxations with a learned potential, and not DFT, 2 runs (160 atoms): 86 to 96 s each on one shared H100.", "anneals by molecular dynamics, and relaxations with a learned potential, and not DFT, 2 runs (160 atoms): 317 to 351 s each on one shared H100.", "r²SCAN single points at the search's sites, with the search for lower states, in our DFT code, 7 runs (160 atoms): 48 to 110 s each on one H200.", "rough r²SCAN relaxations of a search, in our DFT code, 26 runs (160 atoms): 18 to 55 s each on one H200.", "rough r²SCAN relaxations of a search, in our DFT code (160 atoms): 31 s on one H100.", "r²SCAN relaxation and single point, in our DFT code, 8 runs (160 to 161 atoms): 13 to 19 s each on one H200.", "single points in HSE06, DD-PBE0, HISS, with the search for lower states, in our DFT code, 13 runs (160 to 161 atoms): 36 to 55 s each on one H200.", "HSE06 relaxation and single point, in our DFT code, 8 runs (160 to 161 atoms): 20 to 34 s each on one H200.", "single points in r²SCAN, HSE06, DD-PBE0, HISS, with the search for lower states, in our DFT code (161 atoms): 116 s on one H200.", "single points in HSE06, with the search for lower states, in our DFT code (161 atoms): 42 s on one H200.", "the whole cell's rough r²SCAN force constants, by finite differences, in our DFT code, 10 runs (160 atoms): 105 to 156 s each on one H200.", "r²SCAN saddle search and single point, in our DFT code, 5 runs (160 atoms): 14 to 19 s each on one H200.", "HSE06 saddle search and single point, in our DFT code, 5 runs (160 atoms): 32 to 42 s each on one H200.", "the molecule O₂ in each method, in our DFT code (2 atoms): 48 s on one H200."]}